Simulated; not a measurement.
{"formula": "Tl2PtBr2Cl4", "space_group": "I4/mmm", "property": "lattice thermal conductivity", "of": {"temperature_K": 300}, "method": {"name": "the phonons' Boltzmann equation with three-phonon, four-phonon and isotope scattering, and wave-like tunnelling between branches, on forces from r²SCAN+rVV10", "program": "The DFT code, phono3py 4.13 and FourPhonon 1.3, with our own scripts for the force constants", "known_error": "In our tests near 300 K, some in PBEsol, crystals that were too anharmonic for this method or had imaginary modes came out at 0.3 to 4 times the measured value."}, "notes": ["Br and Cl are ordered here on sites with like surroundings, over which a real sample may mix them at random. The conductivity is the ordered model's. Scattering by disorder is left out, so the disordered alloy's may be several times lower, above all where it mixes unlike masses.", "Wavevectors q are in the reciprocal axes of the conventional cell.", "The vibrations are calculated without spin–orbit coupling, which can shift them with such heavy atoms.", "The remaining notes are on the crystal's structure and ground state.", "In our tests on compounds of Rh, Ir, Pd, Pt or Au with oxygen or a halogen, the gap in r²SCAN+rVV10 was typically 30 to 50% narrower than HSE06's, which may itself be too wide."], "caution": "Some of these results are doubtful; see the notes after them.", "values": {"conductivity_W_per_m_K": null}, "structure": {"cell": {"a": 6.96, "c": 9.911}, "sites": [["Tl", "4d", 0, 0.5, 0.25], ["Pt", "2a", 0, 0, 0], ["Br", "4e", 0, 0, 0.2493], ["Cl", "8h", 0.2365, 0.2365, 0]], "relaxed_in": "r²SCAN+rVV10", "starting_structure": "a calculated one from the Alexandria database"}, "ground_state": {"method": "r²SCAN+rVV10", "program": "dft", "energy_above_hull_meV_per_atom": 3, "magnetic_order": "none"}, "notes_on_the_results": {"notes": ["The conductivity isn't settled, since at 300 K the calculated widths of its phonons are on average 11.0% of their frequencies, and we trust this perturbation theory only up to 8%. Without four-phonon scattering, whose calculated rates are unsure once they are so high, the mean width would be 4.2%. The fitted force constants give no imaginary phonon.", "The solution itself came to 0.28 W/(m K), as a mean over directions. That and the figures below may be far off, and count as no values. In our tests, crystals that were too anharmonic mostly came out at 0.4 to 0.9 times their measured conductivities, but CuI at 4 times. The force constants were fitted to the forces in 86 randomly displaced supercells, with Born charges found by perturbation theory with r²SCAN.", "By direction, the solution came to 0.28 W/(m K) in the plane of a and b, and 0.29 along c.", "The heat capacity is 1.48 MJ/(m³ K). In displacements as large as classical thermal motion's, the cubic forces are 17% of the harmonic ones. The strongest bonds set that figure, which says little of a loosely held atom. Over all the modes, most of which carry little heat, the phonons' widths are on average 11.0% of their frequencies, and would be 4.2% without four-phonon scattering. Four-phonon collisions make 42% of the scattering of those that carry the heat.", "Half of the heat is carried by phonons below 25 cm⁻¹, and nine tenths below 65, in a spectrum that reaches 337 and whose widest gap runs from 247 to 317. Half is carried by free paths of over 2.0 nm, in modes that hold 1.7% of the heat capacity. Half is carried by phonons that are faster than 1.1 km/s, and half by those that live longer than 2.0 ps. These medians follow whichever modes still carry the heat, so more scattering can raise them.", "By frequency, in steps of 20 cm⁻¹ from zero, the shares of the heat are 42, 24, 21, 4, 0, 1, 2 and 2%, with 4% above 160. By branch, counted from the lowest at each wavevector, the first 6 carry 18, 19, 17, 4, 4 and 5%, and the other 21 together 33%.", "These are the 8 modes with the largest shares of the heat on this mesh of 1,134 wavevectors, each with its number of equivalent wavevectors, its frequency, speed and lifetime, and their joint share: branch 3 at q = (1/9, 0, 0), ×4, 13 cm⁻¹, 2.4 km/s, 15 ps, 5.6%; branch 3 at q = (0, 0, 1/7), ×2, 11 cm⁻¹, 2.3 km/s, 22 ps, 3.3%; branch 3 at q = (1/9, 1/9, 0), ×4, 18 cm⁻¹, 2.3 km/s, 10 ps, 2.9%; branch 1 at q = (1/9, 0, 0), ×4, 6 cm⁻¹, 1.1 km/s, 29 ps, 2.5%; branch 1 at q = (1/9, 0, 1/7), ×8, 9 cm⁻¹, 1.2 km/s, 16 ps, 2.4%; branch 2 at q = (1/9, 0, 1/7), ×8, 9 cm⁻¹, 1.3 km/s, 13 ps, 2.3%; branch 2 at q = (1/9, 0, 0), ×4, 8 cm⁻¹, 1.4 km/s, 16 ps, 2.1%; branch 3 at q = (1/9, 0, 1/7), ×8, 18 cm⁻¹, 2.4 km/s, 3.4 ps, 2.1%. The modes nearest Γ also stand for the longer waves that the mesh misses, so their shares, and those of the lowest frequencies, depend on the mesh. The four-phonon rates are sampled at random, so the lifetime and share of a mode that is scattered mostly that way can be far off.", "It would be 89% higher without four-phonon scattering, 1% higher with one isotope of each element, and 1% lower by relaxation times, which treat every collision as resisting the flow. The rise without four-phonon scattering is more than those collisions' share suggests, partly since it rests on modes with little other scattering, which are sampled coarsely. Tunnelling between modes gives 36% of it, or 0.10 W/(m K), which is left out of the shares of the heat above. Our own correction for the longest sound waves, which phono3py's mesh samples poorly, gives 7% of the conductivity. In grains of 100 nm, whose walls scatter every phonon, it is 0.26 W/(m K), or 93% as much. That includes 0.10 W/(m K) of tunnelling, which was calculated again with the walls' scattering added to the modes' widths. Of the heat in those grains, tunnelling aside, half is carried below 28 cm⁻¹ and nine tenths below 66, and the lowest three branches carry 51%. With tunnelling, the conductivity within such a grain is 0.26 W/(m K) along a, 0.26 along b and 0.27 along c. Tunnelling isn't calculated again for the mean values without four-phonon scattering and with one isotope of each element, but is held at 0.10 W/(m K).", "By the fitted force constants, the lowest optical mode at Γ is 20 cm⁻¹, moving the atoms mostly perpendicular to c, with 49% of its kinetic energy on Tl, 38% on Br and 13% on Cl; and the lowest mode of the waves that double the cell, at q = (1/2, 1/2, 0), is 23 cm⁻¹, moving the atoms mostly along c, with 100% of its kinetic energy on Tl. Under 40 cm⁻¹ the fit can be off by tens of cm⁻¹, and can hide a weak instability. A mode can be low because its atoms are heavy, so these shares needn't show which atom is held most loosely.", "At 300 K its phonons are strongly damped. Heat then also shifts their frequencies, which is left out, and can change the value by a third or more.", "A separate calculation of its harmonic spectrum, by frozen waves, found no imaginary mode at its own wavevectors."]}, "run_times": {"this_property": ["Drawing of randomly displaced supercells: 1 s on 4 vCPUs (AMD EPYC).", "r²SCAN+rVV10 single point, 82 runs: from 4 s (36 atoms, 9 k-points) to 33 s (45 atoms, 9 k-points) on 16 vCPUs, summing to 17 min.", "r²SCAN+rVV10 single point, 8 runs (27 atoms, 9 k-points): 15 to 31 s each on 4 vCPUs (Intel Xeon), summing to 3.0 min.", "r²SCAN DFPT permittivity and Born charges with their ground state (9 atoms, 5×5×5 k-mesh, further k-points of its own for the field's response): 25 s on 16 vCPUs (Intel Xeon).", "phono3py and FourPhonon, phonon Boltzmann transport with three-phonon scattering and randomly sampled four-phonon processes, after a fit of force constants to given forces (9 atoms, 1,134 three-phonon q-points): 3.8 min on 16 vCPUs (Intel Xeon).", "Together these used 5.8 vCPU-hours."]}}